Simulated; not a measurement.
{"material": "WSi₂ on H-terminated diamond(110)", "family": "contacts to diamond", "design": {"semiconductor": "diamond", "face": "(110)", "contact": "WSi2", "termination": "H"}, "name": "WSi₂ on H-terminated diamond(110)", "semiconductor": "diamond", "semiconductor_face": "(110)", "contact": "WSi2", "contact_structure": "MoSi₂ type", "contact_space_group": "I4/mmm", "spin": "none, so any magnetic order is left out", "terminating_element": "H", "segregated_element": null, "method": "Periodic cells of alternating semiconductor and contact, each with two interfaces and its own orientation of the contact, which takes the strain. The learned potential PET-MAD chose each cell's endings and arrangement. Our DFT code then relaxed all but the semiconductor's middle in r²SCAN (PAW, 480 eV). A barrier joins r²SCAN's Fermi level to the bulk's HSE06 band edges through the electrostatic potential in that middle, with spin–orbit coupling in the valence edge. It and the interface energy are means of the cell's two interfaces. The interface energy is against the bulk semiconductor and the strained contact, whose strain energy is the learned potential's, at the chemical potentials given, which are in the middle of any range that is left free, and against the pure element for any added atoms. That with no reservoir has each cell at the potentials that favour it least, of those that the two crystals allow. A relaxation has settled once its forces are under 0.12 eV/Å and the next step promises under 0.03 eV, or once they are under 0.35 eV/Å and two steps have gained under 0.03 eV.", "check_against_measurements": {"summary": "This method failed its comparison with measurements on such contacts. Against published hole barriers of 38 contacts on bare or terminated diamond, it was 0.62 eV off (root mean square), and 0.31 eV too high on average. The difference between two contacts or terminations was 0.66 eV off, which ties with the 0.67 eV of predicting none. Compounds and interface energies are unchecked. That comparison came before terminated faces were made to keep their order, and a rerun of most of those cases was no better. The calculated gap is 5.30 eV, against a measured 5.47 (as quoted by Baumann and Nemanich, Journal of Applied Physics 83, 2072, 1998). So these values are this method's, and aren't known to be a real contact's.", "properties": {}}, "notes": ["every interface is clean and at 0 K; the search lets the outer 3 to 4 Å of each crystal mix, which for a reactive metal can take up most or all of the contact, as that may be only 11 Å thick", "the search is short and can miss the lowest arrangement, and the barriers have no image lowering or band bending", "the k-mesh is shifted to leave out the zone's centre, so states at a band's very edge aren't sampled; a negative barrier means that the Fermi level lies in the band, and its size is rough", "VASP supplied the band edges' small steps from the k-mesh to the true extrema, and the spin–orbit shift", "each face has one terminating atom for each of its outer atoms, and the search favoured arrangements that keep that layer on it under the contact"], "caution": "Some of these results are doubtful; see the notes after them.", "electron_barrier_eV": 4.91, "hole_barrier_eV": 0.39, "hse06_band_gap_eV": 5.3, "interface_energy_J_per_m2": 1.4, "interface_energy_with_no_reservoir_J_per_m2": 1.42, "values_are": "means over the cells", "cells_without_a_result": 0, "barrier_standard_error_eV": 0.07, "barrier_standard_error_is": "from the 0.14 eV by which such a contact's cells usually scatter", "chemical_potentials_against_the_elements_eV": {"C": 0.0, "W": -0.47, "Si": -0.23}, "cells": [{"contact_face": "(101)", "contact_strains_percent": [2.7, -3.4], "area_angstrom2": 53.8, "formula": "C156H24Si40W20", "electron_barrier_eV": 4.98, "hole_barrier_eV": 0.32, "interface_energy_J_per_m2": 1.34, "rough_electron_barriers_at_the_semiconductors_upper_and_lower_faces_from_the_field_in_its_middle_eV": [5.08, 4.88], "k_mesh": [6, 2, 1], "largest_force_eV_per_angstrom": 0.172, "relaxation_settled": true, "thickest_mixed_layer_angstrom": 0.0, "contact_atoms": 60, "contact_atoms_over_3.6_angstrom_from_the_semiconductors": 60, "structure_from_the_learned_potential": {"lattice_angstrom": [[-2.518, 3.561, 0.0], [-10.071, -7.121, 0.0], [-3.838, -3.596, 36.445]], "species": ["Si", "Si", "Si", "Si", "Si", "Si", "Si", "Si", "W", "W", "W", "W", "Si", "Si", "Si", "Si", "H", "H", "H", "H", "H", "H", "H", "H", "H", "H", "H", "H", "C", "C", "C", "C", "C", "C", "C", "C", "C", "C", "C", "C", "C", "C", "C", "C", "C", "C", "C", "C", "C", "C", "C", "C", "C", "C", "C", "C", "C", "C", "C", "C", "C", "C", "C", "C", "C", "C", "C", "C", "C", "C", "C", "C", "C", "C", "C", "C", "C", "C", "C", "C", "C", "C", "C", "C", "C", "C", "C", "C", "C", "C", "C", "C", "C", "C", "C", "C", "C", "C", "C", "C", "C", "C", "C", "C", "C", "C", "C", "C", "C", "C", "C", "C", "C", "C", "C", "C", "C", "C", "C", "C", "C", "C", "C", "C", "C", "C", "C", "C", "C", "C", "C", "C", "C", "C", "C", "C", "C", "C", "C", "C", "C", "C", "C", "C", "C", "C", "C", "C", "C", "C", "C", "C", "C", "C", "C", "C", "C", "C", "C", "C", "C", "C", "C", "C", "C", "C", "C", "C", "C", "C", "C", "C", "C", "C", "C", "C", "C", "C", "C", "C", "C", "C", "C", "C", "H", "H", "H", "H", "H", "H", "H", "H", "H", "H", "H", "H", "Si", "Si", "Si", "Si", "W", "W", "W", "W", "Si", "Si", "Si", "Si", "Si", "Si", "Si", "Si", "W", "W", "W", "W", "Si", "Si", "Si", "Si", "Si", "Si", "Si", "Si", "W", "W", "W", "W", "Si", "Si", "Si", "Si", "Si", "Si", "Si", "Si", "W", "W", "W", "W"], "cartesian_positions_angstrom": [[-4.998, -2.82, -14.887], [-3.111, -0.15, -14.887], [-11.292, -4.6, -14.887], [-9.405, -1.93, -14.887], [-6.974, -1.542, -13.892], [-0.68, 0.239, -13.893], [-5.086, 1.129, -13.889], [-8.862, -4.211, -13.889], [-2.68, 1.51, -12.998], [-4.569, -1.162, -12.995], [-10.863, -2.941, -12.996], [-6.456, -3.83, -12.997], [-6.599, 0.12, -12.044], [-10.376, -5.22, -12.048], [-2.191, -0.765, -12.044], [-8.485, -2.545, -12.042], [-8.803, -2.098, -9.067], [-6.286, -2.096, -9.072], [-7.55, -4.136, -9.067], [-3.772, 1.47, -9.06], [-2.5, 2.987, -9.07], [-3.762, -2.093, -9.064], [-7.546, -0.581, -9.066], [-10.065, -4.135, -9.07], [-1.254, 1.468, -9.065], [-5.033, -0.583, -9.064], [-2.506, -0.58, -9.063], [-8.804, -5.652, -9.064], [-5.029, 0.015, -8.15], [-3.772, 0.872, -8.147], [-6.289, -2.69, -8.153], [-8.806, -2.688, -8.147], [-10.064, -3.542, -8.152], [-6.286, 0.871, -8.149], [-7.548, -3.542, -8.15], [-5.03, -3.542, -8.152], [-2.512, 0.018, -8.148], [-1.253, 0.872, -8.149], [-10.064, -7.102, -8.152], [-11.324, -2.689, -8.151], [-5.032, -0.896, -6.921], [-3.772, -1.776, -6.923], [-3.772, 1.784, -6.92], [-8.804, -1.775, -6.92], [-2.514, 2.666, -6.924], [-2.512, -0.893, -6.918], [-6.291, -1.777, -6.923], [-8.804, -5.337, -6.921], [-7.546, -0.892, -6.922], [-7.545, -4.453, -6.921], [-10.065, -4.455, -6.922], [-1.254, 1.783, -6.92], [-3.772, -2.669, -5.663], [-2.517, 0.0, -5.658], [-7.55, -3.56, -5.662], [-5.032, -3.561, -5.662], [-6.29, -2.669, -5.663], [-3.775, 0.894, -5.66], [-8.809, -2.668, -5.662], [-5.031, -0.002, -5.661], [0.006, -0.001, -5.664], [-11.322, -2.672, -5.664], [-10.064, -3.563, -5.662], [-1.255, 0.889, -5.661], [-6.293, -1.779, -4.405], [-7.55, -4.452, -4.404], [-7.552, -0.89, -4.404], [-2.516, -0.891, -4.402], [-5.033, -0.892, -4.403], [-3.774, -1.78, -4.403], [-8.808, -5.344, -4.406], [-8.809, -1.781, -4.404], [-10.067, -4.452, -4.404], [-3.776, 1.781, -4.402], [-1.256, 1.78, -4.404], [-2.516, 2.67, -4.404], [-2.518, 0.0, -3.147], [-3.777, -2.67, -3.147], [0.0, 0.0, -3.147], [-3.777, 0.89, -3.147], [-10.071, -3.561, -3.147], [-1.259, 0.89, -3.147], [-7.553, -3.561, -3.147], [-8.812, -6.231, -3.147], [-5.036, -3.561, -3.147], [-8.812, -2.67, -3.147], [-5.036, 0.0, -3.147], [-6.294, -2.67, -3.147], [-1.259, 1.78, -1.888], [-2.518, -0.89, -1.888], [-8.812, -5.341, -1.888], [-2.518, 2.67, -1.888], [-8.812, -1.78, -1.888], [-10.071, -4.451, -1.888], [-6.294, -1.78, -1.888], [-7.553, -4.451, -1.888], [-3.777, -1.78, -1.888], [-7.553, -0.89, -1.888], [-3.777, 1.78, -1.888], [-5.036, -0.89, -1.888], [-10.071, -3.561, -0.629], [-1.259, 0.89, -0.629], [-7.553, -3.561, -0.629], [-8.812, -6.231, -0.629], [-5.036, -3.561, -0.629], [-8.812, -2.67, -0.629], [-5.036, 0.0, -0.629], [-6.294, -2.67, -0.629], [-2.518, 0.0, -0.629], [-3.777, -2.67, -0.629], [0.0, 0.0, -0.629], [-3.777, 0.89, -0.629], [-8.812, -1.78, 0.629], [-10.071, -4.451, 0.629], [-6.294, -1.78, 0.629], [-7.553, -4.451, 0.629], [-3.777, -1.78, 0.629], [-7.553, -0.89, 0.629], [-3.777, 1.78, 0.629], [-5.036, -0.89, 0.629], [-11.33, -5.341, 0.629], [-2.518, -0.89, 0.629], [-8.812, -5.341, 0.629], [-2.518, 2.67, 0.629], [-5.036, -3.561, 1.888], [-8.812, -2.67, 1.888], [-5.036, 0.0, 1.888], [-6.294, -2.67, 1.888], [-2.518, 0.0, 1.888], [-3.777, -2.67, 1.888], [0.0, 0.0, 1.888], [-3.777, 0.89, 1.888], [-10.071, -3.561, 1.888], [-1.259, 0.89, 1.888], [-7.553, -3.561, 1.888], [-11.33, -2.67, 1.888], [-3.777, -1.78, 3.147], [-7.553, -0.89, 3.147], [-3.777, 1.78, 3.147], [-5.036, -0.89, 3.147], [-1.259, 1.78, 3.147], [-2.518, -0.89, 3.147], [-8.812, -5.341, 3.147], [-2.518, 2.67, 3.147], [-8.812, -1.78, 3.147], [-10.071, -4.451, 3.147], [-6.294, -1.78, 3.147], [-7.553, -4.451, 3.147], [-10.071, -3.563, 4.405], [-10.071, -7.123, 4.406], [-5.037, -0.004, 4.406], [-5.038, -3.566, 4.407], [-7.556, -3.562, 4.405], [-6.297, 0.886, 4.401], [-3.777, 0.888, 4.404], [-6.296, -2.671, 4.406], [-1.26, 0.891, 4.405], [-8.814, -2.67, 4.403], [-2.517, -0.004, 4.406], [-11.33, -2.668, 4.406], [-3.778, 1.782, 5.664], [-3.777, -1.78, 5.66], [-1.262, 1.787, 5.662], [-10.073, -4.454, 5.665], [-5.036, -0.897, 5.663], [-2.522, 2.669, 5.666], [-7.556, -0.897, 5.666], [-7.554, -4.455, 5.663], [-2.52, -0.897, 5.663], [-8.814, -5.337, 5.666], [-8.815, -1.78, 5.664], [-6.296, -1.78, 5.668], [-2.515, 0.019, 6.888], [-1.26, 0.874, 6.89], [-5.032, 0.016, 6.89], [-11.331, -2.687, 6.896], [-3.775, 0.87, 6.892], [-10.072, -7.099, 6.895], [-6.291, 0.867, 6.887], [-10.072, -3.538, 6.891], [-8.812, -2.692, 6.892], [-5.032, -3.542, 6.893], [-6.291, -2.691, 6.899], [-7.552, -3.54, 6.89], [-1.261, 1.47, 7.806], [-3.775, 1.464, 7.808], [-2.516, -0.575, 7.805], [-3.77, -2.096, 7.803], [-8.811, -5.653, 7.812], [-8.812, -2.097, 7.808], [-10.072, -4.133, 7.809], [-7.554, -4.137, 7.804], [-5.032, -0.576, 7.807], [-7.548, -0.575, 7.811], [-2.518, 2.996, 7.818], [-6.289, -2.102, 7.82], [-10.234, -3.496, 10.739], [-8.345, -0.822, 10.743], [-2.051, 0.961, 10.745], [-3.941, -1.718, 10.744], [-9.744, -5.774, 11.694], [-5.968, -0.434, 11.696], [-4.079, 2.239, 11.695], [-7.855, -3.104, 11.695], [-9.855, -1.833, 12.59], [-3.562, -0.052, 12.59], [-11.743, -4.501, 12.592], [-5.45, -2.723, 12.594], [-1.131, 0.337, 13.584], [-5.536, 1.227, 13.585], [-9.313, -4.114, 13.584], [-7.426, -1.444, 13.585], [-3.127, 1.606, 14.628], [-5.016, -1.065, 14.628], [-6.904, -3.736, 14.628], [-11.31, -2.846, 14.627], [-2.601, -0.687, 15.591], [-7.007, 0.203, 15.591], [-8.895, -2.468, 15.591], [-10.783, -5.138, 15.59], [-4.567, 0.59, 16.574], [-6.455, -2.08, 16.574], [-8.343, -4.751, 16.574], [-2.678, 3.261, 16.574], [-2.153, 0.967, 17.57], [-4.041, -1.703, 17.57], [-8.447, -0.813, 17.57], [-10.336, -3.484, 17.57], [-4.141, 2.234, 18.568], [-6.03, -0.437, 18.568], [-7.918, -3.107, 18.568], [-9.806, -5.778, 18.568], [-3.589, -0.049, 19.552], [-5.477, -2.72, 19.552], [-9.883, -1.83, 19.552], [-11.772, -4.5, 19.552], [-1.177, 0.329, 20.515], [-5.583, 1.219, 20.514], [-7.472, -1.451, 20.515], [-9.36, -4.122, 20.514]]}, "structure_relaxed_in_r2scan": {"lattice_angstrom": [[-2.518, 3.561, 0.0], [-10.071, -7.121, 0.0], [-3.819, -3.594, 36.362]], "species": ["Si", "Si", "Si", "Si", "Si", "Si", "Si", "Si", "W", "W", "W", "W", "Si", "Si", "Si", "Si", "H", "H", "H", "H", "H", "H", "H", "H", "H", "H", "H", "H", "C", "C", "C", "C", "C", "C", "C", "C", "C", "C", "C", "C", "C", "C", "C", "C", "C", "C", "C", "C", "C", "C", "C", "C", "C", "C", "C", "C", "C", "C", "C", "C", "C", "C", "C", "C", "C", "C", "C", "C", "C", "C", "C", "C", "C", "C", "C", "C", "C", "C", "C", "C", "C", "C", "C", "C", "C", "C", "C", "C", "C", "C", "C", "C", "C", "C", "C", "C", "C", "C", "C", "C", "C", "C", "C", "C", "C", "C", "C", "C", "C", "C", "C", "C", "C", "C", "C", "C", "C", "C", "C", "C", "C", "C", "C", "C", "C", "C", "C", "C", "C", "C", "C", "C", "C", "C", "C", "C", "C", "C", "C", "C", "C", "C", "C", "C", "C", "C", "C", "C", "C", "C", "C", "C", "C", "C", "C", "C", "C", "C", "C", "C", "C", "C", "C", "C", "C", "C", "C", "C", "C", "C", "C", "C", "C", "C", "C", "C", "C", "C", "C", "C", "C", "C", "C", "C", "H", "H", "H", "H", "H", "H", "H", "H", "H", "H", "H", "H", "Si", "Si", "Si", "Si", "W", "W", "W", "W", "Si", "Si", "Si", "Si", "Si", "Si", "Si", "Si", "W", "W", "W", "W", "Si", "Si", "Si", "Si", "Si", "Si", "Si", "Si", "W", "W", "W", "W", "Si", "Si", "Si", "Si", "Si", "Si", "Si", "Si", "W", "W", "W", "W"], "cartesian_positions_angstrom": [[-4.999, -2.822, -14.814], [-3.111, -0.152, -14.814], [-11.294, -4.602, -14.814], [-9.405, -1.932, -14.814], [-6.978, -1.542, -13.818], [-0.684, 0.238, -13.818], [-5.089, 1.129, -13.819], [-8.866, -4.213, -13.819], [-2.702, 1.515, -12.943], [-4.591, -1.156, -12.942], [-10.885, -2.936, -12.943], [-6.479, -3.826, -12.942], [-6.598, 0.138, -11.982], [-10.375, -5.203, -11.982], [-2.193, -0.752, -11.982], [-8.487, -2.534, -11.983], [-8.812, -2.093, -9.07], [-6.297, -2.099, -9.079], [-7.546, -4.132, -9.073], [-3.775, 1.46, -9.075], [-2.52, 2.99, -9.072], [-3.78, -2.103, -9.076], [-7.548, -0.576, -9.074], [-10.073, -4.128, -9.077], [-1.262, 1.466, -9.069], [-5.034, -0.571, -9.078], [-2.52, -0.572, -9.072], [-8.804, -5.659, -9.075], [-5.032, 0.016, -8.158], [-3.775, 0.872, -8.156], [-6.291, -2.689, -8.161], [-8.807, -2.689, -8.155], [-10.067, -3.54, -8.157], [-6.29, 0.87, -8.156], [-7.549, -3.542, -8.154], [-5.031, -3.542, -8.158], [-2.517, 0.019, -8.154], [-1.258, 0.872, -8.153], [-10.069, -7.1, -8.155], [-11.327, -2.69, -8.157], [-5.037, -0.894, -6.924], [-3.776, -1.775, -6.926], [-3.774, 1.784, -6.922], [-8.808, -1.777, -6.925], [-2.517, 2.668, -6.926], [-2.515, -0.895, -6.924], [-6.294, -1.779, -6.927], [-8.811, -5.336, -6.927], [-7.551, -0.893, -6.926], [-7.55, -4.458, -6.925], [-10.07, -4.454, -6.927], [-1.259, 1.786, -6.923], [-3.773, -2.67, -5.665], [-2.519, 0.001, -5.664], [-7.551, -3.562, -5.665], [-5.033, -3.558, -5.664], [-6.293, -2.671, -5.664], [-3.777, 0.89, -5.661], [-8.81, -2.672, -5.664], [-5.033, -0.0, -5.662], [0.0, 0.002, -5.664], [-11.327, -2.671, -5.665], [-10.07, -3.562, -5.663], [-1.26, 0.889, -5.663], [-6.292, -1.778, -4.406], [-7.55, -4.452, -4.406], [-7.552, -0.892, -4.407], [-2.516, -0.892, -4.407], [-5.033, -0.892, -4.405], [-3.775, -1.78, -4.406], [-8.808, -5.34, -4.407], [-8.81, -1.779, -4.406], [-10.068, -4.454, -4.405], [-3.774, 1.784, -4.405], [-1.257, 1.782, -4.406], [-2.515, 2.671, -4.406], [-2.518, 0.0, -3.147], [-3.777, -2.67, -3.147], [0.0, 0.0, -3.147], [-3.777, 0.89, -3.147], [-10.071, -3.561, -3.147], [-1.259, 0.89, -3.147], [-7.553, -3.561, -3.147], [-8.812, -6.231, -3.147], [-5.036, -3.561, -3.147], [-8.812, -2.67, -3.147], [-5.036, 0.0, -3.147], [-6.294, -2.67, -3.147], [-1.259, 1.78, -1.888], [-2.518, -0.89, -1.888], [-8.812, -5.341, -1.888], [-2.518, 2.67, -1.888], [-8.812, -1.78, -1.888], [-10.071, -4.451, -1.888], [-6.294, -1.78, -1.888], [-7.553, -4.451, -1.888], [-3.777, -1.78, -1.888], [-7.553, -0.89, -1.888], [-3.777, 1.78, -1.888], [-5.036, -0.89, -1.888], [-10.071, -3.561, -0.629], [-1.259, 0.89, -0.629], [-7.553, -3.561, -0.629], [-8.812, -6.231, -0.629], [-5.036, -3.561, -0.629], [-8.812, -2.67, -0.629], [-5.036, 0.0, -0.629], [-6.294, -2.67, -0.629], [-2.518, 0.0, -0.629], [-3.777, -2.67, -0.629], [0.0, 0.0, -0.629], [-3.777, 0.89, -0.629], [-8.812, -1.78, 0.629], [-10.071, -4.451, 0.629], [-6.294, -1.78, 0.629], [-7.553, -4.451, 0.629], [-3.777, -1.78, 0.629], [-7.553, -0.89, 0.629], [-3.777, 1.78, 0.629], [-5.036, -0.89, 0.629], [-11.33, -5.341, 0.629], [-2.518, -0.89, 0.629], [-8.812, -5.341, 0.629], [-2.518, 2.67, 0.629], [-5.036, -3.561, 1.888], [-8.812, -2.67, 1.888], [-5.036, 0.0, 1.888], [-6.294, -2.67, 1.888], [-2.518, 0.0, 1.888], [-3.777, -2.67, 1.888], [0.0, 0.0, 1.888], [-3.777, 0.89, 1.888], [-10.071, -3.561, 1.888], [-1.259, 0.89, 1.888], [-7.553, -3.561, 1.888], [-11.33, -2.67, 1.888], [-3.777, -1.78, 3.147], [-7.553, -0.89, 3.147], [-3.777, 1.78, 3.147], [-5.036, -0.89, 3.147], [-1.259, 1.78, 3.147], [-2.518, -0.89, 3.147], [-8.812, -5.341, 3.147], [-2.518, 2.67, 3.147], [-8.812, -1.78, 3.147], [-10.071, -4.451, 3.147], [-6.294, -1.78, 3.147], [-7.553, -4.451, 3.147], [-10.072, -3.563, 4.408], [-10.069, -7.122, 4.408], [-5.034, -0.001, 4.408], [-5.036, -3.562, 4.408], [-7.552, -3.561, 4.408], [-6.294, 0.89, 4.407], [-3.776, 0.892, 4.408], [-6.293, -2.669, 4.407], [-1.258, 0.889, 4.407], [-8.813, -2.671, 4.407], [-2.517, -0.002, 4.409], [-11.329, -2.669, 4.407], [-3.772, 1.784, 5.671], [-3.772, -1.777, 5.669], [-1.255, 1.784, 5.669], [-10.067, -4.456, 5.671], [-5.031, -0.895, 5.671], [-2.514, 2.666, 5.67], [-7.547, -0.896, 5.67], [-7.55, -4.456, 5.669], [-2.513, -0.895, 5.672], [-8.808, -5.338, 5.67], [-8.808, -1.776, 5.669], [-6.289, -1.778, 5.671], [-2.512, 0.021, 6.9], [-1.252, 0.87, 6.899], [-5.027, 0.021, 6.9], [-11.326, -2.689, 6.901], [-3.77, 0.874, 6.903], [-10.065, -7.104, 6.902], [-6.285, 0.872, 6.9], [-10.066, -3.538, 6.897], [-8.806, -2.689, 6.9], [-5.024, -3.542, 6.899], [-6.285, -2.692, 6.901], [-7.546, -3.539, 6.897], [-1.251, 1.466, 7.814], [-3.768, 1.464, 7.821], [-2.507, -0.574, 7.815], [-3.769, -2.095, 7.817], [-8.808, -5.661, 7.82], [-8.807, -2.097, 7.817], [-10.065, -4.136, 7.812], [-7.549, -4.128, 7.816], [-5.03, -0.57, 7.818], [-7.535, -0.576, 7.814], [-2.515, 2.987, 7.819], [-6.286, -2.101, 7.818], [-10.239, -3.512, 10.739], [-8.35, -0.841, 10.739], [-2.056, 0.939, 10.738], [-3.944, -1.732, 10.738], [-9.729, -5.779, 11.699], [-5.952, -0.438, 11.699], [-4.064, 2.232, 11.698], [-7.84, -3.108, 11.699], [-9.86, -1.832, 12.575], [-3.565, -0.052, 12.575], [-11.748, -4.502, 12.574], [-5.453, -2.722, 12.574], [-1.138, 0.338, 13.57], [-5.544, 1.228, 13.57], [-9.32, -4.113, 13.57], [-7.432, -1.442, 13.57], [-3.122, 1.602, 14.614], [-5.01, -1.069, 14.614], [-6.898, -3.739, 14.614], [-11.304, -2.849, 14.614], [-2.592, -0.688, 15.58], [-6.998, 0.203, 15.58], [-8.886, -2.468, 15.58], [-10.775, -5.138, 15.58], [-4.564, 0.588, 16.558], [-6.453, -2.082, 16.558], [-8.341, -4.752, 16.558], [-2.676, 3.259, 16.558], [-2.145, 0.967, 17.56], [-4.034, -1.704, 17.559], [-8.44, -0.814, 17.56], [-10.328, -3.484, 17.56], [-4.133, 2.235, 18.561], [-6.021, -0.436, 18.561], [-7.91, -3.106, 18.561], [-9.798, -5.776, 18.561], [-3.587, -0.05, 19.538], [-5.476, -2.72, 19.538], [-9.882, -1.83, 19.538], [-11.77, -4.5, 19.538], [-1.169, 0.332, 20.505], [-5.576, 1.222, 20.504], [-7.464, -1.449, 20.505], [-9.352, -4.119, 20.505]]}}, {"contact_face": "(101)", "contact_strains_percent": [3.3, -4.0], "area_angstrom2": 53.8, "formula": "C168H24Si40W20", "electron_barrier_eV": 4.94, "hole_barrier_eV": 0.36, "interface_energy_J_per_m2": 1.35, "k_mesh": [4, 4, 1], "largest_force_eV_per_angstrom": 0.177, "relaxation_settled": true, "thickest_mixed_layer_angstrom": 0.0, "contact_atoms": 60, "contact_atoms_over_3.6_angstrom_from_the_semiconductors": 60, "structure_from_the_learned_potential": {"lattice_angstrom": [[5.035, 3.561, 0.0], [-5.035, 7.121, 0.0], [-0.142, 0.422, 37.872]], "species": ["Si", "Si", "Si", "Si", "Si", "Si", "Si", "Si", "W", "W", "W", "W", "Si", "Si", "Si", "Si", "H", "H", "H", "H", "H", "H", "H", "H", "H", "H", "H", "H", "C", "C", "C", "C", "C", "C", "C", "C", "C", "C", "C", "C", "C", "C", "C", "C", "C", "C", "C", "C", "C", "C", "C", "C", "C", "C", "C", "C", "C", "C", "C", "C", "C", "C", "C", "C", "C", "C", "C", "C", "C", "C", "C", "C", "C", "C", "C", "C", "C", "C", "C", "C", "C", "C", "C", "C", "C", "C", "C", "C", "C", "C", "C", "C", "C", "C", "C", "C", "C", "C", "C", "C", "C", "C", "C", "C", "C", "C", "C", "C", "C", "C", "C", "C", "C", "C", "C", "C", "C", "C", "C", "C", "C", "C", "C", "C", "C", "C", "C", "C", "C", "C", "C", "C", "C", "C", "C", "C", "C", "C", "C", "C", "C", "C", "C", "C", "C", "C", "C", "C", "C", "C", "C", "C", "C", "C", "C", "C", "C", "C", "C", "C", "C", "C", "C", "C", "C", "C", "C", "C", "C", "C", "C", "C", "C", "C", "C", "C", "C", "C", "C", "C", "C", "C", "C", "C", "C", "C", "C", "C", "C", "C", "C", "C", "C", "C", "C", "C", "H", "H", "H", "H", "H", "H", "H", "H", "H", "H", "H", "H", "Si", "Si", "Si", "Si", "W", "W", "W", "W", "Si", "Si", "Si", "Si", "Si", "Si", "Si", "Si", "W", "W", "W", "W", "Si", "Si", "Si", "Si", "Si", "Si", "Si", "Si", "W", "W", "W", "W", "Si", "Si", "Si", "Si", "Si", "Si", "Si", "Si", "W", "W", "W", "W"], "cartesian_positions_angstrom": [[-3.518, 6.945, -14.948], [0.259, 4.275, -14.948], [2.777, 6.055, -14.947], [-1.0, 8.726, -14.948], [-2.089, 4.924, -13.934], [1.688, 2.254, -13.934], [0.429, 6.704, -13.933], [4.206, 4.034, -13.934], [-1.907, 7.336, -13.047], [-0.648, 2.884, -13.046], [1.872, 4.664, -13.046], [0.611, 9.117, -13.046], [3.335, 2.6, -12.053], [0.817, 0.822, -12.05], [-0.444, 5.268, -12.056], [2.075, 7.048, -12.052], [0.014, 6.545, -9.058], [3.774, 5.027, -9.069], [0.003, 10.111, -9.067], [1.278, 8.584, -9.063], [-1.247, 5.03, -9.058], [-1.255, 8.589, -9.059], [0.013, 2.974, -9.059], [1.267, 1.462, -9.061], [-2.509, 6.54, -9.061], [2.524, 6.554, -9.067], [1.275, 5.035, -9.059], [2.522, 2.978, -9.062], [0.009, 7.144, -8.144], [1.268, 7.993, -8.145], [3.78, 4.431, -8.152], [0.004, 0.016, -8.147], [-1.249, 4.431, -8.143], [-1.251, 7.991, -8.145], [-3.772, 7.987, -8.145], [-2.51, 7.138, -8.147], [0.009, 3.58, -8.149], [-2.509, 3.582, -8.147], [2.522, 3.579, -8.15], [1.266, 4.433, -8.148], [1.265, 8.907, -6.917], [-1.253, 1.783, -6.921], [0.007, 2.667, -6.924], [-2.51, 6.23, -6.915], [0.01, 6.229, -6.92], [2.522, 2.666, -6.92], [-1.25, 5.346, -6.919], [0.002, 9.787, -6.918], [2.523, 6.229, -6.92], [-1.255, 8.901, -6.919], [1.264, 1.779, -6.918], [1.266, 5.343, -6.921], [2.521, 3.558, -5.662], [-2.514, 7.122, -5.659], [1.264, 4.452, -5.667], [0.006, 3.559, -5.664], [1.262, 8.013, -5.66], [-1.254, 4.453, -5.659], [-2.514, 3.561, -5.664], [-1.256, 8.012, -5.663], [5.042, 3.558, -5.661], [3.781, 4.45, -5.662], [0.004, 7.118, -5.66], [1.265, 0.89, -5.661], [-2.516, 6.232, -4.407], [0.005, 2.668, -4.408], [-3.773, 5.342, -4.404], [1.264, 5.341, -4.41], [2.52, 2.668, -4.407], [-1.255, 8.902, -4.408], [-1.26, 5.341, -4.403], [0.001, 6.227, -4.403], [0.003, 9.792, -4.404], [2.524, 6.232, -4.408], [-1.254, 1.78, -4.405], [1.263, 1.777, -4.406], [-2.518, 7.121, -3.147], [1.259, 8.011, -3.147], [2.518, 3.561, -3.147], [-3.777, 8.011, -3.147], [0.0, 3.561, -3.147], [3.777, 4.451, -3.147], [0.0, 7.121, -3.147], [-1.259, 4.451, -3.147], [0.0, 0.0, -3.147], [-1.259, 8.011, -3.147], [-2.518, 3.561, -3.147], [1.259, 4.451, -3.147], [-1.259, 8.902, -1.888], [-2.518, 6.231, -1.888], [3.777, 5.341, -1.888], [2.518, 2.67, -1.888], [1.259, 5.341, -1.888], [0.0, 2.67, -1.888], [-3.777, 5.341, -1.888], [0.0, 6.231, -1.888], [1.259, 1.78, -1.888], [0.0, 9.792, -1.888], [-1.259, 5.341, -1.888], [2.518, 6.231, -1.888], [0.0, 0.0, -0.629], [-1.259, 8.011, -0.629], [0.0, 3.561, -0.629], [3.777, 4.451, -0.629], [-2.518, 3.561, -0.629], [1.259, 4.451, -0.629], [-2.518, 7.121, -0.629], [1.259, 8.011, -0.629], [2.518, 3.561, -0.629], [1.259, 0.89, -0.629], [0.0, 7.121, -0.629], [-1.259, 4.451, -0.629], [1.259, 1.78, 0.629], [0.0, 9.792, 0.629], [1.259, 5.341, 0.629], [0.0, 2.67, 0.629], [-1.259, 5.341, 0.629], [2.518, 6.231, 0.629], [-1.259, 8.902, 0.629], [-2.518, 6.231, 0.629], [-1.259, 1.78, 0.629], [2.518, 2.67, 0.629], [-3.777, 5.341, 0.629], [0.0, 6.231, 0.629], [2.518, 3.561, 1.888], [1.259, 0.89, 1.888], [-2.518, 3.561, 1.888], [1.259, 4.451, 1.888], [0.0, 7.121, 1.888], [-1.259, 4.451, 1.888], [0.0, 0.0, 1.888], [-1.259, 8.011, 1.888], [0.0, 3.561, 1.888], [3.777, 4.451, 1.888], [-2.518, 7.121, 1.888], [1.259, 8.011, 1.888], [-1.259, 1.78, 3.147], [2.518, 2.67, 3.147], [-1.259, 5.341, 3.147], [2.518, 6.231, 3.147], [-3.777, 5.341, 3.147], [0.0, 6.231, 3.147], [1.259, 1.78, 3.147], [0.0, 9.792, 3.147], [1.259, 5.341, 3.147], [0.0, 2.67, 3.147], [-1.259, 8.902, 3.147], [-2.518, 6.231, 3.147], [2.517, 3.56, 4.406], [3.775, 4.45, 4.407], [-1.257, 4.452, 4.408], [-0.004, 7.12, 4.404], [1.256, 8.008, 4.402], [-1.26, 8.012, 4.407], [-3.776, 8.013, 4.405], [-2.517, 3.56, 4.407], [-2.519, 7.121, 4.404], [0.002, 3.562, 4.402], [-0.0, -0.001, 4.407], [1.261, 4.452, 4.403], [2.516, 2.672, 5.66], [-2.517, 6.233, 5.662], [-1.26, 5.339, 5.664], [-0.003, 6.234, 5.661], [-0.002, 2.674, 5.662], [1.257, 1.779, 5.663], [2.519, 6.234, 5.666], [-0.0, 9.792, 5.667], [3.775, 5.34, 5.662], [-3.776, 5.338, 5.66], [1.259, 5.342, 5.66], [-1.261, 8.902, 5.661], [-1.259, 4.449, 6.92], [1.259, 4.45, 6.922], [-3.78, 8.01, 6.922], [-0.0, 7.128, 6.92], [2.519, 3.565, 6.918], [-1.263, 8.011, 6.919], [-0.001, 3.562, 6.924], [-5.037, 7.123, 6.925], [-2.518, 3.566, 6.922], [3.778, 4.451, 6.92], [1.261, 8.01, 6.923], [-2.521, 7.121, 6.921], [1.256, 1.803, 8.149], [2.515, 2.654, 8.147], [-0.005, 2.654, 8.154], [-1.26, 5.362, 8.15], [-1.258, 8.925, 8.149], [-0.0, 6.214, 8.147], [-1.262, 1.8, 8.151], [2.518, 6.214, 8.146], [0.001, 9.772, 8.15], [1.258, 5.366, 8.149], [-3.776, 5.36, 8.149], [-2.52, 6.213, 8.154], [1.265, 1.211, 9.069], [2.511, 3.246, 9.066], [0.004, 6.81, 9.062], [3.784, 4.758, 9.062], [-1.26, 4.772, 9.071], [-1.259, 8.331, 9.066], [-0.01, 3.251, 9.069], [2.518, 6.814, 9.06], [1.273, 8.315, 9.058], [-0.011, 10.366, 9.066], [1.256, 4.773, 9.068], [-2.513, 6.803, 9.074], [0.664, 1.272, 12.048], [3.176, 3.05, 12.048], [1.919, 7.5, 12.05], [-0.597, 5.719, 12.053], [-2.914, 6.326, 13.046], [3.38, 5.437, 13.046], [-0.396, 8.106, 13.047], [0.863, 3.656, 13.048], [-0.216, 10.518, 13.934], [-1.475, 4.286, 13.936], [-2.732, 8.737, 13.936], [1.045, 6.067, 13.937], [1.211, 8.501, 14.947], [2.471, 4.05, 14.948], [-1.306, 6.72, 14.948], [-0.048, 2.269, 14.948], [2.656, 6.456, 15.971], [-3.638, 7.346, 15.971], [0.138, 4.676, 15.972], [-1.121, 9.126, 15.971], [4.1, 4.412, 16.941], [-2.194, 5.303, 16.942], [1.582, 2.632, 16.941], [0.324, 7.083, 16.942], [0.479, 9.531, 17.939], [-0.779, 3.3, 17.939], [-2.038, 7.751, 17.939], [1.738, 5.08, 17.939], [1.924, 7.487, 18.937], [0.665, 1.256, 18.937], [-0.594, 5.707, 18.937], [3.183, 3.036, 18.937], [3.368, 5.444, 19.932], [-2.926, 6.334, 19.933], [0.851, 3.663, 19.932], [-0.408, 8.114, 19.933], [4.784, 3.441, 20.93], [-1.51, 4.331, 20.93], [2.266, 1.661, 20.93], [1.007, 6.111, 20.93], [1.193, 8.518, 21.902], [-0.066, 2.287, 21.901], [-1.325, 6.738, 21.901], [2.452, 4.068, 21.901]]}, "structure_relaxed_in_r2scan": {"lattice_angstrom": [[5.035, 3.561, 0.0], [-5.035, 7.121, 0.0], [-0.138, 0.421, 37.816]], "species": ["Si", "Si", "Si", "Si", "Si", "Si", "Si", "Si", "W", "W", "W", "W", "Si", "Si", "Si", "Si", "H", "H", "H", "H", "H", "H", "H", "H", "H", "H", "H", "H", "C", "C", "C", "C", "C", "C", "C", "C", "C", "C", "C", "C", "C", "C", "C", "C", "C", "C", "C", "C", "C", "C", "C", "C", "C", "C", "C", "C", "C", "C", "C", "C", "C", "C", "C", "C", "C", "C", "C", "C", "C", "C", "C", "C", "C", "C", "C", "C", "C", "C", "C", "C", "C", "C", "C", "C", "C", "C", "C", "C", "C", "C", "C", "C", "C", "C", "C", "C", "C", "C", "C", "C", "C", "C", "C", "C", "C", "C", "C", "C", "C", "C", "C", "C", "C", "C", "C", "C", "C", "C", "C", "C", "C", "C", "C", "C", "C", "C", "C", "C", "C", "C", "C", "C", "C", "C", "C", "C", "C", "C", "C", "C", "C", "C", "C", "C", "C", "C", "C", "C", "C", "C", "C", "C", "C", "C", "C", "C", "C", "C", "C", "C", "C", "C", "C", "C", "C", "C", "C", "C", "C", "C", "C", "C", "C", "C", "C", "C", "C", "C", "C", "C", "C", "C", "C", "C", "C", "C", "C", "C", "C", "C", "C", "C", "C", "C", "C", "C", "H", "H", "H", "H", "H", "H", "H", "H", "H", "H", "H", "H", "Si", "Si", "Si", "Si", "W", "W", "W", "W", "Si", "Si", "Si", "Si", "Si", "Si", "Si", "Si", "W", "W", "W", "W", "Si", "Si", "Si", "Si", "Si", "Si", "Si", "Si", "W", "W", "W", "W", "Si", "Si", "Si", "Si", "Si", "Si", "Si", "Si", "W", "W", "W", "W"], "cartesian_positions_angstrom": [[-3.529, 6.963, -14.92], [0.248, 4.292, -14.919], [2.765, 6.073, -14.918], [-1.011, 8.743, -14.92], [-2.089, 4.927, -13.858], [1.688, 2.256, -13.857], [0.428, 6.706, -13.857], [4.205, 4.037, -13.856], [-1.895, 7.322, -13.002], [-0.635, 2.872, -13.001], [1.881, 4.653, -13.001], [0.623, 9.103, -13.002], [3.339, 2.589, -12.004], [0.822, 0.81, -12.005], [-0.438, 5.258, -11.996], [2.081, 7.04, -12.0], [-0.001, 6.552, -9.071], [3.772, 5.022, -9.075], [-0.001, 10.106, -9.068], [1.258, 8.586, -9.076], [-1.264, 5.026, -9.072], [-1.263, 8.587, -9.072], [-0.0, 2.992, -9.075], [1.255, 1.468, -9.069], [-2.521, 6.554, -9.074], [2.515, 6.548, -9.071], [1.259, 5.024, -9.077], [2.514, 2.987, -9.073], [-0.002, 7.143, -8.153], [1.257, 7.995, -8.158], [3.772, 4.432, -8.157], [-0.003, 0.019, -8.152], [-1.26, 4.433, -8.155], [-1.262, 7.994, -8.156], [-3.781, 7.994, -8.153], [-2.521, 7.142, -8.154], [-0.002, 3.582, -8.156], [-2.52, 3.582, -8.154], [2.515, 3.578, -8.155], [1.258, 4.433, -8.158], [1.256, 8.902, -6.924], [-1.261, 1.782, -6.925], [-0.004, 2.666, -6.928], [-2.522, 6.226, -6.924], [-0.003, 6.226, -6.926], [2.516, 2.665, -6.926], [-1.262, 5.344, -6.924], [-0.003, 9.787, -6.923], [2.517, 6.227, -6.925], [-1.26, 8.903, -6.923], [1.256, 1.785, -6.923], [1.258, 5.344, -6.925], [2.514, 3.56, -5.665], [-2.52, 7.121, -5.665], [1.257, 4.451, -5.664], [0.0, 3.559, -5.666], [1.257, 8.009, -5.662], [-1.26, 4.45, -5.663], [-2.518, 3.559, -5.664], [-1.261, 8.011, -5.661], [5.034, 3.561, -5.663], [3.774, 4.449, -5.663], [-0.002, 7.12, -5.666], [1.257, 0.891, -5.663], [-2.518, 6.23, -4.406], [-0.002, 2.67, -4.406], [-3.776, 5.342, -4.405], [1.258, 5.341, -4.406], [2.515, 2.67, -4.406], [-1.259, 8.903, -4.404], [-1.258, 5.342, -4.406], [-0.001, 6.23, -4.406], [0.0, 9.791, -4.404], [2.517, 6.23, -4.406], [-1.26, 1.78, -4.406], [1.257, 1.78, -4.405], [-2.518, 7.121, -3.147], [1.259, 8.011, -3.147], [2.518, 3.561, -3.147], [-3.777, 8.011, -3.147], [0.0, 3.561, -3.147], [3.777, 4.451, -3.147], [0.0, 7.121, -3.147], [-1.259, 4.451, -3.147], [0.0, 0.0, -3.147], [-1.259, 8.011, -3.147], [-2.518, 3.561, -3.147], [1.259, 4.451, -3.147], [-1.259, 8.902, -1.888], [-2.518, 6.231, -1.888], [3.777, 5.341, -1.888], [2.518, 2.67, -1.888], [1.259, 5.341, -1.888], [0.0, 2.67, -1.888], [-3.777, 5.341, -1.888], [0.0, 6.231, -1.888], [1.259, 1.78, -1.888], [0.0, 9.792, -1.888], [-1.259, 5.341, -1.888], [2.518, 6.231, -1.888], [0.0, 0.0, -0.629], [-1.259, 8.011, -0.629], [0.0, 3.561, -0.629], [3.777, 4.451, -0.629], [-2.518, 3.561, -0.629], [1.259, 4.451, -0.629], [-2.518, 7.121, -0.629], [1.259, 8.011, -0.629], [2.518, 3.561, -0.629], [1.259, 0.89, -0.629], [0.0, 7.121, -0.629], [-1.259, 4.451, -0.629], [1.259, 1.78, 0.629], [0.0, 9.792, 0.629], [1.259, 5.341, 0.629], [0.0, 2.67, 0.629], [-1.259, 5.341, 0.629], [2.518, 6.231, 0.629], [-1.259, 8.902, 0.629], [-2.518, 6.231, 0.629], [-1.259, 1.78, 0.629], [2.518, 2.67, 0.629], [-3.777, 5.341, 0.629], [0.0, 6.231, 0.629], [2.518, 3.561, 1.888], [1.259, 0.89, 1.888], [-2.518, 3.561, 1.888], [1.259, 4.451, 1.888], [0.0, 7.121, 1.888], [-1.259, 4.451, 1.888], [0.0, 0.0, 1.888], [-1.259, 8.011, 1.888], [0.0, 3.561, 1.888], [3.777, 4.451, 1.888], [-2.518, 7.121, 1.888], [1.259, 8.011, 1.888], [-1.259, 1.78, 3.147], [2.518, 2.67, 3.147], [-1.259, 5.341, 3.147], [2.518, 6.231, 3.147], [-3.777, 5.341, 3.147], [0.0, 6.231, 3.147], [1.259, 1.78, 3.147], [0.0, 9.792, 3.147], [1.259, 5.341, 3.147], [0.0, 2.67, 3.147], [-1.259, 8.902, 3.147], [-2.518, 6.231, 3.147], [2.519, 3.561, 4.406], [3.777, 4.451, 4.406], [-1.259, 4.451, 4.407], [-0.001, 7.121, 4.406], [1.258, 8.01, 4.405], [-1.26, 8.012, 4.406], [-3.776, 8.012, 4.407], [-2.517, 3.562, 4.407], [-2.518, 7.122, 4.407], [0.001, 3.562, 4.406], [0.001, 0.001, 4.406], [1.259, 4.451, 4.406], [2.518, 2.67, 5.664], [-2.519, 6.233, 5.666], [-1.259, 5.342, 5.665], [-0.0, 6.232, 5.666], [-0.001, 2.672, 5.666], [1.259, 1.781, 5.665], [2.518, 6.232, 5.665], [0.001, 9.793, 5.666], [3.777, 5.341, 5.666], [-3.776, 5.339, 5.665], [1.259, 5.342, 5.664], [-1.258, 8.902, 5.664], [-1.26, 4.447, 6.924], [1.26, 4.449, 6.927], [-3.778, 8.008, 6.926], [0.001, 7.124, 6.927], [2.519, 3.564, 6.925], [-1.257, 8.009, 6.926], [0.001, 3.565, 6.927], [-5.036, 7.126, 6.927], [-2.518, 3.565, 6.925], [3.776, 4.448, 6.927], [1.258, 8.008, 6.927], [-2.517, 7.126, 6.927], [1.262, 1.801, 8.155], [2.52, 2.654, 8.157], [0.001, 2.652, 8.158], [-1.258, 5.362, 8.154], [-1.258, 8.92, 8.159], [0.001, 6.214, 8.157], [-1.26, 1.801, 8.156], [2.518, 6.214, 8.155], [-0.001, 9.776, 8.158], [1.26, 5.361, 8.159], [-3.779, 5.362, 8.155], [-2.519, 6.213, 8.158], [1.265, 1.206, 9.071], [2.522, 3.246, 9.074], [0.002, 6.808, 9.074], [3.777, 4.769, 9.074], [-1.258, 4.77, 9.072], [-1.26, 8.331, 9.078], [0.0, 3.241, 9.077], [2.521, 6.804, 9.074], [1.254, 8.33, 9.072], [-0.002, 10.368, 9.076], [1.261, 4.771, 9.077], [-2.522, 6.802, 9.078], [0.65, 1.281, 12.02], [3.168, 3.062, 12.021], [1.909, 7.514, 12.019], [-0.608, 5.731, 12.021], [-2.927, 6.339, 13.022], [3.367, 5.448, 13.022], [-0.41, 8.12, 13.022], [0.849, 3.668, 13.022], [-0.215, 10.516, 13.877], [-1.475, 4.284, 13.878], [-2.733, 8.735, 13.877], [1.043, 6.065, 13.877], [1.224, 8.48, 14.94], [2.482, 4.028, 14.94], [-1.294, 6.7, 14.94], [-0.035, 2.248, 14.94], [2.661, 6.447, 15.944], [-3.633, 7.337, 15.944], [0.143, 4.666, 15.944], [-1.115, 9.118, 15.944], [4.093, 4.422, 16.934], [-2.201, 5.312, 16.934], [1.576, 2.642, 16.934], [0.316, 7.092, 16.934], [0.485, 9.525, 17.92], [-0.774, 3.293, 17.92], [-2.033, 7.744, 17.92], [1.744, 5.073, 17.92], [1.926, 7.486, 18.919], [0.667, 1.256, 18.919], [-0.592, 5.706, 18.919], [3.185, 3.036, 18.919], [3.367, 5.449, 19.919], [-2.928, 6.339, 19.918], [0.849, 3.669, 19.919], [-0.41, 8.119, 19.918], [4.794, 3.431, 20.904], [-1.5, 4.32, 20.904], [2.276, 1.65, 20.904], [1.018, 6.1, 20.904], [1.19, 8.526, 21.894], [-0.068, 2.295, 21.895], [-1.327, 6.746, 21.894], [2.45, 4.076, 21.895]]}}, {"contact_face": "(101)", "contact_strains_percent": [2.7, -3.4], "area_angstrom2": 53.8, "formula": "C192H24Si40W20", "electron_barrier_eV": 4.87, "hole_barrier_eV": 0.43, "interface_energy_J_per_m2": 1.33, "k_mesh": [6, 2, 1], "largest_force_eV_per_angstrom": 0.241, "relaxation_settled": true, "thickest_mixed_layer_angstrom": 0.0, "contact_atoms": 60, "contact_atoms_over_3.6_angstrom_from_the_semiconductors": 60, "structure_from_the_learned_potential": {"lattice_angstrom": [[2.518, 3.561, 0.0], [-10.071, 7.121, 0.0], [2.674, -1.444, 40.251]], "species": ["Si", "Si", "Si", "Si", "Si", "Si", "Si", "Si", "W", "W", "W", "W", "Si", "Si", "Si", "Si", "H", "H", "H", "H", "H", "H", "H", "H", "H", "H", "H", "H", "C", "C", "C", "C", "C", "C", "C", "C", "C", "C", "C", "C", "C", "C", "C", "C", "C", "C", "C", "C", "C", "C", "C", "C", "C", "C", "C", "C", "C", "C", "C", "C", "C", "C", "C", "C", "C", "C", "C", "C", "C", "C", "C", "C", "C", "C", "C", "C", "C", "C", "C", "C", "C", "C", "C", "C", "C", "C", "C", "C", "C", "C", "C", "C", "C", "C", "C", "C", "C", "C", "C", "C", "C", "C", "C", "C", "C", "C", "C", "C", "C", "C", "C", "C", "C", "C", "C", "C", "C", "C", "C", "C", "C", "C", "C", "C", "C", "C", "C", "C", "C", "C", "C", "C", "C", "C", "C", "C", "C", "C", "C", "C", "C", "C", "C", "C", "C", "C", "C", "C", "C", "C", "C", "C", "C", "C", "C", "C", "C", "C", "C", "C", "C", "C", "C", "C", "C", "C", "C", "C", "C", "C", "C", "C", "C", "C", "C", "C", "C", "C", "C", "C", "C", "C", "C", "C", "C", "C", "C", "C", "C", "C", "C", "C", "C", "C", "C", "C", "C", "C", "C", "C", "C", "C", "C", "C", "C", "C", "C", "C", "C", "C", "C", "C", "C", "C", "C", "C", "C", "C", "C", "C", "H", "H", "H", "H", "H", "H", "H", "H", "H", "H", "H", "H", "Si", "Si", "Si", "Si", "W", "W", "W", "W", "Si", "Si", "Si", "Si", "Si", "Si", "Si", "Si", "W", "W", "W", "W", "Si", "Si", "Si", "Si", "Si", "Si", "Si", "Si", "W", "W", "W", "W", "Si", "Si", "Si", "Si", "Si", "Si", "Si", "Si", "W", "W", "W", "W"], "cartesian_positions_angstrom": [[-8.325, 6.362, -16.15], [1.117, 3.691, -16.149], [-2.031, 4.582, -16.149], [-5.177, 5.472, -16.15], [-0.857, 2.42, -15.157], [-4.633, 7.762, -15.158], [-4.004, 3.311, -15.157], [-7.779, 8.652, -15.156], [-9.766, 7.399, -14.261], [-0.326, 4.728, -14.261], [-6.619, 6.508, -14.261], [-3.473, 5.619, -14.261], [0.833, 2.62, -13.31], [-5.463, 4.4, -13.31], [-2.316, 3.509, -13.307], [-6.09, 8.849, -13.305], [-5.033, 6.808, -10.335], [-1.255, 1.211, -10.332], [-2.519, 6.809, -10.327], [-6.302, 4.764, -10.33], [-7.557, 6.813, -10.327], [-3.781, 4.762, -10.319], [-7.546, 10.371, -10.325], [0.005, 3.251, -10.322], [-8.805, 8.327, -10.324], [-2.519, 3.25, -10.322], [-1.262, 4.764, -10.319], [-6.288, 8.325, -10.324], [-5.038, 6.214, -9.416], [-3.776, 5.362, -9.407], [-6.298, 5.36, -9.413], [0.005, 2.652, -9.407], [-7.554, 6.218, -9.412], [-1.256, 1.801, -9.411], [1.265, 1.8, -9.408], [-2.515, 2.654, -9.406], [-6.293, 8.921, -9.408], [-1.257, 5.362, -9.406], [-7.55, 9.778, -9.408], [-2.516, 6.216, -9.409], [-5.038, 7.124, -8.184], [-8.809, 8.01, -8.179], [-7.552, 7.125, -8.179], [-2.519, 3.566, -8.18], [1.26, 4.451, -8.181], [0.002, 3.567, -8.181], [-3.779, 8.007, -8.184], [-3.778, 4.45, -8.177], [-6.295, 8.011, -8.179], [0.002, 0.007, -8.179], [-1.26, 4.448, -8.179], [-2.519, 7.127, -8.181], [-5.036, 6.232, -6.923], [-8.807, 8.901, -6.92], [-6.294, 5.337, -6.924], [-3.776, 5.341, -6.917], [-7.55, 6.232, -6.92], [-7.551, 9.797, -6.92], [-2.516, 2.672, -6.922], [0.005, 2.672, -6.922], [-6.293, 8.903, -6.92], [-1.256, 1.783, -6.922], [-2.517, 6.234, -6.922], [-1.258, 5.341, -6.92], [-5.036, 7.12, -5.661], [-7.554, 7.122, -5.661], [-3.778, 4.452, -5.657], [-3.778, 8.011, -5.662], [-6.295, 8.011, -5.662], [-10.069, 7.125, -5.659], [1.26, 4.452, -5.663], [-8.811, 8.014, -5.661], [-2.52, 3.563, -5.663], [-1.261, 4.452, -5.66], [-2.518, 7.122, -5.66], [-0.001, 3.564, -5.664], [-5.033, 6.228, -4.403], [-2.516, 2.672, -4.404], [-6.295, 8.9, -4.403], [-3.773, 5.341, -4.4], [-1.255, 1.782, -4.404], [-7.554, 6.23, -4.403], [1.261, 1.781, -4.402], [-1.257, 5.342, -4.402], [-6.293, 5.341, -4.403], [-2.516, 6.232, -4.403], [-7.551, 9.792, -4.404], [0.004, 2.674, -4.405], [-7.553, 7.121, -3.147], [-6.294, 8.011, -3.147], [-2.518, 7.121, -3.147], [-3.777, 4.451, -3.147], [-5.036, 7.121, -3.147], [-3.777, 8.011, -3.147], [-2.518, 3.561, -3.147], [-1.259, 4.451, -3.147], [-7.553, 10.682, -3.147], [-8.812, 8.011, -3.147], [0.0, 3.561, -3.147], [-1.259, 0.89, -3.147], [-6.294, 8.902, -1.888], [-7.553, 6.231, -1.888], [-3.777, 5.341, -1.888], [-2.518, 6.231, -1.888], [-6.294, 5.341, -1.888], [-5.036, 6.231, -1.888], [-1.259, 5.341, -1.888], [-2.518, 2.67, -1.888], [-8.812, 8.902, -1.888], [-7.553, 9.792, -1.888], [-1.259, 1.78, -1.888], [0.0, 2.67, -1.888], [-7.553, 7.121, -0.629], [-6.294, 8.011, -0.629], [-2.518, 7.121, -0.629], [-3.777, 4.451, -0.629], [-5.036, 7.121, -0.629], [-3.777, 8.011, -0.629], [-2.518, 3.561, -0.629], [-1.259, 4.451, -0.629], [-7.553, 10.682, -0.629], [-8.812, 8.011, -0.629], [0.0, 3.561, -0.629], [1.259, 4.451, -0.629], [-6.294, 8.902, 0.629], [-7.553, 6.231, 0.629], [-3.777, 5.341, 0.629], [-2.518, 6.231, 0.629], [-6.294, 5.341, 0.629], [-5.036, 6.231, 0.629], [-1.259, 5.341, 0.629], [-2.518, 2.67, 0.629], [-8.812, 8.902, 0.629], [-7.553, 9.792, 0.629], [-1.259, 1.78, 0.629], [0.0, 2.67, 0.629], [-7.553, 7.121, 1.888], [-6.294, 8.011, 1.888], [-2.518, 7.121, 1.888], [-3.777, 4.451, 1.888], [-5.036, 7.121, 1.888], [-3.777, 8.011, 1.888], [-2.518, 3.561, 1.888], [-1.259, 4.451, 1.888], [-7.553, 10.682, 1.888], [-8.812, 8.011, 1.888], [0.0, 3.561, 1.888], [1.259, 4.451, 1.888], [-6.294, 8.902, 3.147], [-7.553, 6.231, 3.147], [-3.777, 5.341, 3.147], [-2.518, 6.231, 3.147], [-6.294, 5.341, 3.147], [-5.036, 6.231, 3.147], [-1.259, 5.341, 3.147], [-2.518, 2.67, 3.147], [-8.812, 8.902, 3.147], [-7.553, 9.792, 3.147], [-1.259, 1.78, 3.147], [0.0, 2.67, 3.147], [-2.517, 3.56, 4.403], [-1.258, 4.452, 4.404], [1.259, 4.45, 4.403], [0.0, -0.002, 4.406], [-5.034, 3.557, 4.404], [-3.774, 8.01, 4.402], [-5.033, 7.118, 4.405], [-6.294, 8.009, 4.401], [-0.0, 3.559, 4.404], [-7.554, 7.119, 4.405], [-3.777, 4.45, 4.403], [-8.812, 8.011, 4.402], [-1.254, 5.343, 5.662], [-2.516, 6.227, 5.66], [-6.295, 8.898, 5.662], [-5.035, 6.226, 5.662], [-2.514, 2.672, 5.662], [-1.256, 1.782, 5.66], [-7.556, 6.228, 5.662], [0.003, 2.67, 5.662], [-7.554, 9.786, 5.662], [-6.296, 5.341, 5.66], [-8.812, 8.898, 5.662], [-3.775, 5.34, 5.662], [-6.294, 4.449, 6.919], [-2.515, 3.56, 6.921], [-7.552, 7.118, 6.92], [-1.256, 4.451, 6.919], [-6.294, 8.008, 6.919], [-5.035, 7.117, 6.921], [-1.258, 0.891, 6.92], [-2.517, 7.116, 6.92], [0.002, 3.558, 6.922], [-10.073, 7.116, 6.921], [-8.813, 8.007, 6.92], [-3.776, 4.449, 6.92], [-2.515, 2.666, 8.177], [-7.552, 6.223, 8.177], [-5.034, 6.224, 8.179], [-8.81, 8.9, 8.18], [-6.292, 8.901, 8.176], [-1.255, 5.343, 8.178], [-6.293, 5.341, 8.178], [-2.516, 6.222, 8.178], [-7.552, 9.784, 8.181], [-1.257, 1.784, 8.18], [0.004, 2.664, 8.18], [-3.777, 5.341, 8.181], [-6.291, 7.988, 9.4], [-7.549, 7.134, 9.405], [-8.809, 7.988, 9.408], [-5.032, 7.136, 9.405], [-3.775, 7.991, 9.405], [-2.515, 3.576, 9.404], [-5.035, 3.574, 9.406], [-1.257, 4.432, 9.405], [0.002, 3.577, 9.408], [0.001, 0.014, 9.41], [-3.775, 4.429, 9.41], [1.261, 4.431, 9.406], [-6.289, 8.585, 10.316], [-5.03, 6.54, 10.321], [-6.29, 5.026, 10.32], [-7.548, 6.536, 10.319], [-8.803, 8.585, 10.324], [-2.513, 2.977, 10.319], [-2.518, 6.536, 10.321], [0.002, 2.982, 10.324], [-3.779, 5.022, 10.329], [-1.258, 1.473, 10.317], [-1.253, 5.027, 10.321], [-7.557, 10.098, 10.326], [-6.494, 8.11, 13.284], [-2.716, 2.768, 13.286], [0.431, 1.877, 13.288], [-3.348, 7.218, 13.295], [0.959, 4.216, 14.236], [-2.188, 5.107, 14.237], [-8.483, 6.888, 14.237], [-5.337, 5.997, 14.238], [-1.025, 2.966, 15.13], [-4.805, 8.308, 15.131], [-7.949, 9.198, 15.131], [-4.172, 3.857, 15.131], [-0.484, 5.253, 16.126], [0.145, 0.803, 16.127], [-3.631, 6.144, 16.127], [-6.779, 7.034, 16.128], [-2.474, 3.996, 17.17], [-5.621, 4.887, 17.17], [-6.251, 9.337, 17.17], [0.673, 3.106, 17.17], [-1.942, 6.297, 18.133], [-5.09, 7.188, 18.133], [-8.237, 8.078, 18.133], [-1.313, 1.847, 18.133], [-3.912, 5.014, 19.117], [-7.06, 5.904, 19.117], [-7.689, 10.355, 19.117], [-0.765, 4.124, 19.117], [-2.754, 2.861, 20.113], [-3.383, 7.311, 20.114], [-6.53, 8.202, 20.114], [0.394, 1.97, 20.114], [-2.223, 5.159, 21.11], [-5.37, 6.05, 21.11], [-8.517, 6.94, 21.11], [0.924, 4.269, 21.11], [-4.192, 3.876, 22.094], [-4.822, 8.326, 22.094], [-7.969, 9.216, 22.095], [-1.045, 2.985, 22.094], [-0.515, 5.286, 23.057], [-3.662, 6.176, 23.057], [-6.809, 7.066, 23.057], [0.114, 0.835, 23.057]]}, "structure_relaxed_in_r2scan": {"lattice_angstrom": [[2.518, 3.561, 0.0], [-10.071, 7.121, 0.0], [2.7, -1.443, 40.234]], "species": ["Si", "Si", "Si", "Si", "Si", "Si", "Si", "Si", "W", "W", "W", "W", "Si", "Si", "Si", "Si", "H", "H", "H", "H", "H", "H", "H", "H", "H", "H", "H", "H", "C", "C", "C", "C", "C", "C", "C", "C", "C", "C", "C", "C", "C", "C", "C", "C", "C", "C", "C", "C", "C", "C", "C", "C", "C", "C", "C", "C", "C", "C", "C", "C", "C", "C", "C", "C", "C", "C", "C", "C", "C", "C", "C", "C", "C", "C", "C", "C", "C", "C", "C", "C", "C", "C", "C", "C", "C", "C", "C", "C", "C", "C", "C", "C", "C", "C", "C", "C", "C", "C", "C", "C", "C", "C", "C", "C", "C", "C", "C", "C", "C", "C", "C", "C", "C", "C", "C", "C", "C", "C", "C", "C", "C", "C", "C", "C", "C", "C", "C", "C", "C", "C", "C", "C", "C", "C", "C", "C", "C", "C", "C", "C", "C", "C", "C", "C", "C", "C", "C", "C", "C", "C", "C", "C", "C", "C", "C", "C", "C", "C", "C", "C", "C", "C", "C", "C", "C", "C", "C", "C", "C", "C", "C", "C", "C", "C", "C", "C", "C", "C", "C", "C", "C", "C", "C", "C", "C", "C", "C", "C", "C", "C", "C", "C", "C", "C", "C", "C", "C", "C", "C", "C", "C", "C", "C", "C", "C", "C", "C", "C", "C", "C", "C", "C", "C", "C", "C", "C", "C", "C", "C", "C", "H", "H", "H", "H", "H", "H", "H", "H", "H", "H", "H", "H", "Si", "Si", "Si", "Si", "W", "W", "W", "W", "Si", "Si", "Si", "Si", "Si", "Si", "Si", "Si", "W", "W", "W", "W", "Si", "Si", "Si", "Si", "Si", "Si", "Si", "Si", "W", "W", "W", "W", "Si", "Si", "Si", "Si", "Si", "Si", "Si", "Si", "W", "W", "W", "W"], "cartesian_positions_angstrom": [[-8.337, 6.353, -16.131], [1.105, 3.683, -16.131], [-2.043, 4.573, -16.131], [-5.19, 5.464, -16.131], [-0.866, 2.412, -15.136], [-4.642, 7.753, -15.135], [-4.014, 3.302, -15.134], [-7.79, 8.643, -15.135], [-9.778, 7.409, -14.258], [-0.336, 4.739, -14.258], [-6.63, 6.52, -14.258], [-3.484, 5.629, -14.257], [0.842, 2.613, -13.3], [-5.454, 4.395, -13.297], [-2.305, 3.504, -13.296], [-6.082, 8.845, -13.296], [-5.028, 6.796, -10.334], [-1.258, 1.208, -10.345], [-2.507, 6.797, -10.337], [-6.293, 4.77, -10.335], [-7.553, 6.798, -10.333], [-3.763, 4.769, -10.337], [-7.551, 10.367, -10.334], [-0.001, 3.247, -10.334], [-8.813, 8.331, -10.334], [-2.51, 3.242, -10.341], [-1.246, 4.765, -10.34], [-6.298, 8.327, -10.335], [-5.028, 6.208, -9.415], [-3.767, 5.357, -9.418], [-6.293, 5.362, -9.418], [-0.001, 2.654, -9.417], [-7.554, 6.21, -9.414], [-1.257, 1.796, -9.425], [1.258, 1.8, -9.416], [-2.512, 2.654, -9.421], [-6.297, 8.921, -9.418], [-1.248, 5.357, -9.423], [-7.554, 9.774, -9.418], [-2.507, 6.208, -9.418], [-5.032, 7.126, -8.187], [-8.811, 8.011, -8.185], [-7.552, 7.127, -8.186], [-2.515, 3.562, -8.188], [1.263, 4.452, -8.188], [0.004, 3.567, -8.188], [-3.772, 8.01, -8.187], [-3.774, 4.447, -8.186], [-6.291, 8.009, -8.188], [0.002, 0.004, -8.188], [-1.257, 4.447, -8.19], [-2.515, 7.123, -8.188], [-5.035, 6.229, -6.927], [-8.81, 8.905, -6.924], [-6.293, 5.339, -6.922], [-3.776, 5.338, -6.923], [-7.551, 6.232, -6.926], [-7.549, 9.794, -6.924], [-2.517, 2.67, -6.926], [0.0, 2.673, -6.927], [-6.292, 8.9, -6.925], [-1.258, 1.781, -6.923], [-2.516, 6.227, -6.928], [-1.256, 5.338, -6.926], [-5.034, 7.119, -5.667], [-7.552, 7.12, -5.666], [-3.775, 4.446, -5.665], [-3.774, 8.007, -5.666], [-6.292, 8.009, -5.666], [-10.069, 7.123, -5.664], [1.26, 4.45, -5.665], [-8.809, 8.012, -5.667], [-2.515, 3.558, -5.666], [-1.258, 4.449, -5.665], [-2.516, 7.118, -5.668], [0.002, 3.561, -5.666], [-5.036, 6.228, -4.406], [-2.516, 2.669, -4.406], [-6.297, 8.9, -4.408], [-3.776, 5.34, -4.408], [-1.257, 1.78, -4.406], [-7.555, 6.229, -4.406], [1.258, 1.779, -4.407], [-1.258, 5.341, -4.406], [-6.296, 5.339, -4.408], [-2.517, 6.23, -4.407], [-7.555, 9.791, -4.406], [0.001, 2.671, -4.407], [-7.553, 7.121, -3.147], [-6.294, 8.011, -3.147], [-2.518, 7.121, -3.147], [-3.777, 4.451, -3.147], [-5.036, 7.121, -3.147], [-3.777, 8.011, -3.147], [-2.518, 3.561, -3.147], [-1.259, 4.451, -3.147], [-7.553, 10.682, -3.147], [-8.812, 8.011, -3.147], [0.0, 3.561, -3.147], [-1.259, 0.89, -3.147], [-6.294, 8.902, -1.888], [-7.553, 6.231, -1.888], [-3.777, 5.341, -1.888], [-2.518, 6.231, -1.888], [-6.294, 5.341, -1.888], [-5.036, 6.231, -1.888], [-1.259, 5.341, -1.888], [-2.518, 2.67, -1.888], [-8.812, 8.902, -1.888], [-7.553, 9.792, -1.888], [-1.259, 1.78, -1.888], [0.0, 2.67, -1.888], [-7.553, 7.121, -0.629], [-6.294, 8.011, -0.629], [-2.518, 7.121, -0.629], [-3.777, 4.451, -0.629], [-5.036, 7.121, -0.629], [-3.777, 8.011, -0.629], [-2.518, 3.561, -0.629], [-1.259, 4.451, -0.629], [-7.553, 10.682, -0.629], [-8.812, 8.011, -0.629], [0.0, 3.561, -0.629], [1.259, 4.451, -0.629], [-6.294, 8.902, 0.629], [-7.553, 6.231, 0.629], [-3.777, 5.341, 0.629], [-2.518, 6.231, 0.629], [-6.294, 5.341, 0.629], [-5.036, 6.231, 0.629], [-1.259, 5.341, 0.629], [-2.518, 2.67, 0.629], [-8.812, 8.902, 0.629], [-7.553, 9.792, 0.629], [-1.259, 1.78, 0.629], [0.0, 2.67, 0.629], [-7.553, 7.121, 1.888], [-6.294, 8.011, 1.888], [-2.518, 7.121, 1.888], [-3.777, 4.451, 1.888], [-5.036, 7.121, 1.888], [-3.777, 8.011, 1.888], [-2.518, 3.561, 1.888], [-1.259, 4.451, 1.888], [-7.553, 10.682, 1.888], [-8.812, 8.011, 1.888], [0.0, 3.561, 1.888], [1.259, 4.451, 1.888], [-6.294, 8.902, 3.147], [-7.553, 6.231, 3.147], [-3.777, 5.341, 3.147], [-2.518, 6.231, 3.147], [-6.294, 5.341, 3.147], [-5.036, 6.231, 3.147], [-1.259, 5.341, 3.147], [-2.518, 2.67, 3.147], [-8.812, 8.902, 3.147], [-7.553, 9.792, 3.147], [-1.259, 1.78, 3.147], [0.0, 2.67, 3.147], [-2.517, 3.562, 4.405], [-1.258, 4.45, 4.407], [1.26, 4.45, 4.406], [0.0, -0.0, 4.407], [-5.034, 3.561, 4.406], [-3.776, 8.01, 4.405], [-5.036, 7.122, 4.405], [-6.296, 8.009, 4.406], [0.001, 3.561, 4.406], [-7.556, 7.121, 4.407], [-3.776, 4.451, 4.407], [-8.813, 8.012, 4.406], [-1.257, 5.343, 5.664], [-2.518, 6.23, 5.664], [-6.296, 8.9, 5.664], [-5.038, 6.229, 5.662], [-2.515, 2.671, 5.664], [-1.256, 1.78, 5.666], [-7.556, 6.23, 5.665], [0.001, 2.671, 5.665], [-7.554, 9.79, 5.665], [-6.297, 5.34, 5.664], [-8.813, 8.901, 5.666], [-3.777, 5.343, 5.665], [-6.296, 4.452, 6.924], [-2.518, 3.563, 6.921], [-7.554, 7.122, 6.923], [-1.259, 4.453, 6.924], [-6.294, 8.011, 6.924], [-5.035, 7.121, 6.919], [-1.261, 0.892, 6.926], [-2.517, 7.124, 6.92], [-0.001, 3.561, 6.923], [-10.072, 7.122, 6.923], [-8.812, 8.013, 6.926], [-3.775, 4.455, 6.924], [-2.516, 2.67, 8.182], [-7.556, 6.229, 8.184], [-5.038, 6.232, 8.182], [-8.81, 8.906, 8.187], [-6.296, 8.904, 8.187], [-1.257, 5.345, 8.186], [-6.296, 5.347, 8.185], [-2.516, 6.23, 8.181], [-7.553, 9.792, 8.188], [-1.258, 1.785, 8.188], [0.001, 2.668, 8.185], [-3.778, 5.348, 8.184], [-6.295, 7.989, 9.414], [-7.555, 7.139, 9.416], [-8.812, 7.992, 9.417], [-5.038, 7.138, 9.417], [-3.779, 7.992, 9.412], [-2.516, 3.579, 9.413], [-5.037, 3.581, 9.412], [-1.257, 4.429, 9.414], [0.003, 3.578, 9.417], [0.0, 0.018, 9.422], [-3.776, 4.43, 9.412], [1.26, 4.432, 9.418], [-6.297, 8.581, 10.331], [-5.038, 6.547, 10.335], [-6.298, 5.023, 10.33], [-7.557, 6.552, 10.336], [-8.808, 8.586, 10.334], [-2.516, 2.988, 10.332], [-2.521, 6.549, 10.329], [0.004, 2.991, 10.338], [-3.774, 5.022, 10.329], [-1.26, 1.462, 10.335], [-1.259, 5.016, 10.333], [-7.553, 10.11, 10.341], [-6.514, 8.114, 13.289], [-2.738, 2.773, 13.29], [0.411, 1.882, 13.289], [-3.367, 7.224, 13.294], [0.959, 4.208, 14.25], [-2.189, 5.098, 14.251], [-8.483, 6.878, 14.251], [-5.336, 5.988, 14.251], [-1.029, 2.974, 15.128], [-4.806, 8.315, 15.128], [-7.953, 9.205, 15.128], [-4.177, 3.864, 15.129], [-0.482, 5.263, 16.124], [0.147, 0.812, 16.124], [-3.63, 6.153, 16.125], [-6.777, 7.044, 16.125], [-2.47, 3.996, 17.168], [-5.618, 4.886, 17.168], [-6.247, 9.337, 17.169], [0.677, 3.106, 17.168], [-1.935, 6.294, 18.134], [-5.082, 7.184, 18.134], [-8.23, 8.074, 18.134], [-1.306, 1.843, 18.134], [-3.908, 5.016, 19.113], [-7.055, 5.906, 19.113], [-7.684, 10.357, 19.113], [-0.76, 4.126, 19.113], [-2.745, 2.861, 20.114], [-3.375, 7.312, 20.114], [-6.522, 8.202, 20.114], [0.402, 1.971, 20.114], [-2.212, 5.158, 21.115], [-5.36, 6.048, 21.115], [-8.507, 6.938, 21.115], [0.935, 4.268, 21.115], [-4.185, 3.879, 22.094], [-4.814, 8.33, 22.093], [-7.962, 9.22, 22.093], [-1.038, 2.989, 22.094], [-0.502, 5.288, 23.059], [-3.649, 6.178, 23.059], [-6.796, 7.068, 23.059], [0.127, 0.837, 23.059]]}}, {"contact_face": "(001)", "contact_strains_percent": [5.2, -0.8], "area_angstrom2": 53.8, "formula": "C180H24Si33W15", "electron_barrier_eV": 4.85, "hole_barrier_eV": 0.45, "interface_energy_J_per_m2": 1.57, "rough_electron_barriers_at_the_semiconductors_upper_and_lower_faces_from_the_field_in_its_middle_eV": [4.79, 4.91], "k_mesh": [4, 4, 1], "largest_force_eV_per_angstrom": 0.187, "relaxation_settled": true, "thickest_mixed_layer_angstrom": 0.0, "contact_atoms": 48, "contact_atoms_over_3.6_angstrom_from_the_semiconductors": 48, "structure_from_the_learned_potential": {"lattice_angstrom": [[0.0, 7.121, 0.0], [-7.553, 0.0, 0.0], [-0.906, -3.141, 36.87]], "species": ["W", "W", "W", "W", "W", "Si", "Si", "Si", "Si", "Si", "Si", "Si", "Si", "H", "H", "H", "H", "H", "H", "H", "H", "H", "H", "H", "H", "C", "C", "C", "C", "C", "C", "C", "C", "C", "C", "C", "C", "C", "C", "C", "C", "C", "C", "C", "C", "C", "C", "C", "C", "C", "C", "C", "C", "C", "C", "C", "C", "C", "C", "C", "C", "C", "C", "C", "C", "C", "C", "C", "C", "C", "C", "C", "C", "C", "C", "C", "C", "C", "C", "C", "C", "C", "C", "C", "C", "C", "C", "C", "C", "C", "C", "C", "C", "C", "C", "C", "C", "C", "C", "C", "C", "C", "C", "C", "C", "C", "C", "C", "C", "C", "C", "C", "C", "C", "C", "C", "C", "C", "C", "C", "C", "C", "C", "C", "C", "C", "C", "C", "C", "C", "C", "C", "C", "C", "C", "C", "C", "C", "C", "C", "C", "C", "C", "C", "C", "C", "C", "C", "C", "C", "C", "C", "C", "C", "C", "C", "C", "C", "C", "C", "C", "C", "C", "C", "C", "C", "C", "C", "C", "C", "C", "C", "C", "C", "C", "C", "C", "C", "C", "C", "C", "C", "C", "C", "C", "C", "C", "C", "C", "C", "C", "C", "C", "C", "C", "C", "C", "C", "C", "C", "C", "C", "C", "C", "C", "H", "H", "H", "H", "H", "H", "H", "H", "H", "H", "H", "H", "Si", "Si", "Si", "Si", "Si", "W", "W", "W", "W", "W", "Si", "Si", "Si", "Si", "Si", "Si", "Si", "Si", "Si", "Si", "W", "W", "W", "W", "W", "Si", "Si", "Si", "Si", "Si", "Si", "Si", "Si", "Si", "Si"], "cartesian_positions_angstrom": [[-3.831, 6.488, -14.736], [-6.849, 5.076, -14.758], [-5.319, 2.214, -14.696], [-2.322, 3.666, -14.661], [-0.807, 0.785, -14.663], [-3.081, 1.548, -13.446], [-4.573, 4.348, -13.439], [-1.549, 5.721, -13.443], [-0.211, 3.309, -13.291], [-5.922, -0.132, -13.361], [-6.332, 5.016, -12.027], [-7.126, 1.448, -12.152], [-1.658, 0.393, -11.979], [-1.255, 5.031, -9.067], [-3.771, 1.464, -9.064], [-7.552, 2.984, -9.072], [-5.045, 2.987, -9.073], [-7.549, 6.554, -9.081], [-6.294, 1.466, -9.063], [-3.775, 5.022, -9.07], [-5.04, 6.54, -9.066], [-1.257, 1.46, -9.073], [-6.298, 5.027, -9.059], [-2.519, 2.979, -9.068], [-2.513, 6.542, -9.066], [-3.778, 0.865, -8.151], [-6.297, 0.867, -8.15], [-5.038, 3.579, -8.155], [-1.262, 4.428, -8.156], [-3.78, 4.428, -8.154], [-0.002, 3.58, -8.155], [-5.039, 0.016, -8.153], [-7.554, 0.016, -8.157], [-1.259, 0.869, -8.156], [-2.521, 3.581, -8.157], [-6.297, 4.43, -8.147], [-2.517, 0.016, -8.151], [-3.777, 1.781, -6.925], [-5.035, 2.667, -6.927], [-6.295, 5.342, -6.921], [-6.295, 1.782, -6.926], [-7.553, 2.67, -6.925], [-2.518, 6.226, -6.922], [-1.257, 1.781, -6.928], [-0.003, 6.226, -6.928], [-3.78, 5.341, -6.926], [-1.261, 5.338, -6.926], [-2.518, 2.667, -6.93], [-5.037, 6.229, -6.922], [-6.296, 4.448, -5.663], [-7.558, -0.002, -5.668], [-5.037, 3.554, -5.665], [-3.779, 0.894, -5.663], [-1.258, 4.451, -5.664], [-2.516, 3.556, -5.667], [-2.52, -0.0, -5.664], [-5.036, -0.0, -5.664], [-7.555, 3.556, -5.662], [-3.778, 4.449, -5.666], [-1.262, 0.896, -5.665], [-6.297, 0.892, -5.665], [-1.262, 5.341, -4.406], [-5.037, 6.231, -4.406], [-7.553, 6.23, -4.408], [-2.519, 6.234, -4.406], [-0.002, 2.67, -4.404], [-3.776, 5.341, -4.408], [-6.294, 5.338, -4.406], [-5.038, 2.668, -4.405], [-6.298, 1.78, -4.405], [-1.26, 1.78, -4.405], [-3.779, 1.779, -4.404], [-2.52, 2.669, -4.405], [0.0, 0.0, -3.147], [-1.259, 4.451, -3.147], [0.0, 3.561, -3.147], [-1.259, 0.89, -3.147], [-5.036, 0.0, -3.147], [-6.294, 4.451, -3.147], [-5.036, 3.561, -3.147], [-6.294, 0.89, -3.147], [-2.518, 0.0, -3.147], [-3.777, 4.451, -3.147], [-2.518, 3.561, -3.147], [-3.777, 0.89, -3.147], [-6.294, 1.78, -1.888], [0.0, 6.231, -1.888], [-6.294, 5.341, -1.888], [0.0, 2.67, -1.888], [-3.777, 1.78, -1.888], [-5.036, 6.231, -1.888], [-3.777, 5.341, -1.888], [-5.036, 2.67, -1.888], [-1.259, 1.78, -1.888], [-2.518, 6.231, -1.888], [-1.259, 5.341, -1.888], [-2.518, 2.67, -1.888], [-5.036, 3.561, -0.629], [-6.294, 0.89, -0.629], [-5.036, 0.0, -0.629], [-6.294, 4.451, -0.629], [-2.518, 3.561, -0.629], [-3.777, 0.89, -0.629], [-2.518, 0.0, -0.629], [-3.777, 4.451, -0.629], [0.0, 3.561, -0.629], [-1.259, 0.89, -0.629], [0.0, 0.0, -0.629], [-1.259, 4.451, -0.629], [-3.777, 5.341, 0.629], [-5.036, 2.67, 0.629], [-3.777, 1.78, 0.629], [-5.036, 6.231, 0.629], [-1.259, 5.341, 0.629], [-2.518, 2.67, 0.629], [-1.259, 1.78, 0.629], [-2.518, 6.231, 0.629], [-6.294, 5.341, 0.629], [-7.553, 2.67, 0.629], [-6.294, 1.78, 0.629], [-7.553, 6.231, 0.629], [-2.518, 0.0, 1.888], [-3.777, 4.451, 1.888], [-2.518, 3.561, 1.888], [-3.777, 0.89, 1.888], [0.0, 0.0, 1.888], [-1.259, 4.451, 1.888], [0.0, 3.561, 1.888], [-1.259, 0.89, 1.888], [-5.036, 0.0, 1.888], [-6.294, 4.451, 1.888], [-5.036, 3.561, 1.888], [-6.294, 0.89, 1.888], [-1.259, 1.78, 3.147], [-2.518, 6.231, 3.147], [-1.259, 5.341, 3.147], [-2.518, 2.67, 3.147], [-6.294, 1.78, 3.147], [-7.553, 6.231, 3.147], [-6.294, 5.341, 3.147], [-7.553, 2.67, 3.147], [-3.777, 1.78, 3.147], [-5.036, 6.231, 3.147], [-3.777, 5.341, 3.147], [-5.036, 2.67, 3.147], [-6.297, 0.891, 4.406], [-5.037, 0.005, 4.402], [-3.778, 0.893, 4.407], [-7.555, 0.003, 4.403], [-6.292, 4.451, 4.405], [-1.261, 0.891, 4.405], [-2.52, 0.002, 4.405], [-3.776, 4.452, 4.405], [-5.034, 3.562, 4.405], [0.003, 3.561, 4.406], [-1.257, 4.448, 4.403], [-2.517, 3.562, 4.405], [-6.294, 1.781, 5.662], [-7.553, 6.231, 5.657], [-6.294, 5.342, 5.661], [-3.777, 5.344, 5.66], [-5.034, 2.671, 5.661], [-5.037, 6.234, 5.658], [-2.517, 6.233, 5.662], [-3.776, 1.78, 5.665], [-1.259, 5.341, 5.657], [0.0, 2.671, 5.663], [-1.259, 1.782, 5.662], [-2.518, 2.672, 5.662], [-5.039, 3.56, 6.919], [-5.033, 0.0, 6.917], [-6.298, 4.452, 6.916], [-3.78, 4.453, 6.916], [0.003, -0.002, 6.916], [-2.521, 3.563, 6.919], [-3.774, 0.89, 6.92], [-7.555, 3.56, 6.919], [-2.515, 7.121, 6.92], [-1.26, 4.452, 6.915], [-6.292, 0.89, 6.918], [-1.256, 0.89, 6.919], [-5.034, 6.232, 8.178], [-5.035, 2.669, 8.178], [-6.292, 5.347, 8.173], [-2.519, 2.667, 8.174], [-7.555, 2.666, 8.176], [-3.776, 5.347, 8.176], [0.001, 6.228, 8.176], [-3.778, 1.783, 8.179], [-6.294, 1.785, 8.175], [-2.517, 6.23, 8.18], [-1.258, 5.346, 8.175], [-1.261, 1.782, 8.178], [-5.037, 0.018, 9.41], [-6.292, 4.435, 9.404], [-3.776, 4.436, 9.405], [-6.296, 0.868, 9.4], [-3.778, 0.87, 9.408], [-5.032, 3.582, 9.408], [-2.517, 3.585, 9.399], [-0.001, 0.018, 9.404], [0.0, 3.584, 9.401], [-1.258, 0.87, 9.407], [-1.259, 4.437, 9.408], [-2.518, 0.018, 9.41], [-5.041, 6.544, 10.327], [-3.78, 1.466, 10.325], [-6.29, 5.031, 10.322], [-3.778, 5.033, 10.322], [-6.294, 1.464, 10.317], [-2.516, 2.992, 10.318], [-5.03, 2.996, 10.332], [0.002, 2.991, 10.32], [-7.556, 6.543, 10.322], [-1.254, 1.464, 10.325], [-2.522, 6.54, 10.326], [-1.261, 5.027, 10.33], [-2.462, 2.642, 13.266], [-3.971, 5.484, 13.264], [-0.95, 6.913, 13.27], [-5.483, 1.213, 13.269], [-6.995, 4.065, 13.278], [-1.708, 4.778, 14.482], [-4.731, 3.354, 14.481], [-3.219, 0.505, 14.481], [-0.198, 1.929, 14.484], [-6.241, 6.203, 14.485], [-2.463, 2.641, 15.745], [-3.973, 5.49, 15.745], [-0.952, 6.913, 15.752], [-5.483, 1.217, 15.748], [-6.993, 4.065, 15.754], [-3.22, 0.505, 17.038], [-1.709, 4.778, 17.039], [-0.2, 1.928, 17.038], [-6.24, 6.203, 17.042], [-4.729, 3.355, 17.04], [-5.482, 1.215, 18.319], [-3.971, 5.494, 18.324], [-2.469, 2.643, 18.317], [-0.958, 6.912, 18.329], [-6.998, 4.072, 18.318], [-3.209, 0.506, 19.61], [-1.711, 4.784, 19.613], [-0.201, 1.928, 19.588], [-6.238, 6.202, 19.616], [-4.739, 3.354, 19.605], [-5.505, 1.198, 20.903], [-3.98, 5.493, 20.913], [-2.444, 2.662, 20.901], [-0.944, 6.887, 20.962], [-7.011, 4.087, 20.922]]}, "structure_relaxed_in_r2scan": {"lattice_angstrom": [[0.0, 7.121, 0.0], [-7.553, 0.0, 0.0], [-0.892, -3.131, 36.854]], "species": ["W", "W", "W", "W", "W", "Si", "Si", "Si", "Si", "Si", "Si", "Si", "Si", "H", "H", "H", "H", "H", "H", "H", "H", "H", "H", "H", "H", "C", "C", "C", "C", "C", "C", "C", "C", "C", "C", "C", "C", "C", "C", "C", "C", "C", "C", "C", "C", "C", "C", "C", "C", "C", "C", "C", "C", "C", "C", "C", "C", "C", "C", "C", "C", "C", "C", "C", "C", "C", "C", "C", "C", "C", "C", "C", "C", "C", "C", "C", "C", "C", "C", "C", "C", "C", "C", "C", "C", "C", "C", "C", "C", "C", "C", "C", "C", "C", "C", "C", "C", "C", "C", "C", "C", "C", "C", "C", "C", "C", "C", "C", "C", "C", "C", "C", "C", "C", "C", "C", "C", "C", "C", "C", "C", "C", "C", "C", "C", "C", "C", "C", "C", "C", "C", "C", "C", "C", "C", "C", "C", "C", "C", "C", "C", "C", "C", "C", "C", "C", "C", "C", "C", "C", "C", "C", "C", "C", "C", "C", "C", "C", "C", "C", "C", "C", "C", "C", "C", "C", "C", "C", "C", "C", "C", "C", "C", "C", "C", "C", "C", "C", "C", "C", "C", "C", "C", "C", "C", "C", "C", "C", "C", "C", "C", "C", "C", "C", "C", "C", "C", "C", "C", "C", "C", "C", "C", "C", "C", "H", "H", "H", "H", "H", "H", "H", "H", "H", "H", "H", "H", "Si", "Si", "Si", "Si", "Si", "W", "W", "W", "W", "W", "Si", "Si", "Si", "Si", "Si", "Si", "Si", "Si", "Si", "Si", "W", "W", "W", "W", "W", "Si", "Si", "Si", "Si", "Si", "Si", "Si", "Si", "Si", "Si"], "cartesian_positions_angstrom": [[-3.829, 6.458, -14.7], [-6.872, 5.056, -14.728], [-5.323, 2.199, -14.644], [-2.332, 3.663, -14.638], [-0.8, 0.805, -14.598], [-3.058, 1.523, -13.415], [-4.585, 4.355, -13.405], [-1.531, 5.701, -13.421], [-0.309, 3.369, -13.202], [-5.903, -0.138, -13.346], [-6.354, 5.05, -12.02], [-7.054, 1.483, -12.178], [-1.599, 0.408, -11.978], [-1.258, 5.026, -9.081], [-3.773, 1.464, -9.081], [-7.554, 2.987, -9.084], [-5.044, 2.991, -9.084], [-7.558, 6.56, -9.091], [-6.299, 1.462, -9.085], [-3.778, 5.022, -9.084], [-5.044, 6.551, -9.083], [-1.261, 1.46, -9.084], [-6.3, 5.026, -9.076], [-2.519, 2.983, -9.082], [-2.519, 6.551, -9.083], [-3.778, 0.872, -8.165], [-6.299, 0.873, -8.166], [-5.038, 3.58, -8.164], [-1.261, 4.432, -8.165], [-3.776, 4.432, -8.166], [-0.002, 3.577, -8.165], [-5.04, 0.02, -8.166], [-7.556, 0.019, -8.166], [-1.26, 0.874, -8.164], [-2.518, 3.576, -8.166], [-6.298, 4.433, -8.16], [-2.518, 0.02, -8.164], [-3.779, 1.783, -6.932], [-5.038, 2.667, -6.933], [-6.294, 5.345, -6.93], [-6.298, 1.783, -6.934], [-7.556, 2.668, -6.931], [-2.519, 6.228, -6.932], [-1.26, 1.783, -6.93], [-0.002, 6.227, -6.935], [-3.778, 5.344, -6.934], [-1.26, 5.343, -6.933], [-2.52, 2.668, -6.932], [-5.036, 6.229, -6.934], [-6.296, 4.454, -5.667], [-7.555, -0.004, -5.672], [-5.037, 3.561, -5.672], [-3.778, 0.888, -5.671], [-1.26, 4.453, -5.67], [-2.519, 3.56, -5.668], [-2.519, -0.004, -5.668], [-5.038, -0.003, -5.671], [-7.554, 3.561, -5.67], [-3.779, 4.454, -5.671], [-1.26, 0.89, -5.67], [-6.297, 0.891, -5.67], [-1.26, 5.338, -4.408], [-5.038, 6.234, -4.408], [-7.555, 6.232, -4.409], [-2.518, 6.231, -4.406], [-0.0, 2.673, -4.41], [-3.779, 5.34, -4.408], [-6.296, 5.34, -4.406], [-5.035, 2.673, -4.412], [-6.295, 1.778, -4.407], [-1.259, 1.778, -4.41], [-3.777, 1.776, -4.41], [-2.519, 2.671, -4.406], [0.0, 0.0, -3.147], [-1.259, 4.451, -3.147], [0.0, 3.561, -3.147], [-1.259, 0.89, -3.147], [-5.036, 0.0, -3.147], [-6.294, 4.451, -3.147], [-5.036, 3.561, -3.147], [-6.294, 0.89, -3.147], [-2.518, 0.0, -3.147], [-3.777, 4.451, -3.147], [-2.518, 3.561, -3.147], [-3.777, 0.89, -3.147], [-6.294, 1.78, -1.888], [0.0, 6.231, -1.888], [-6.294, 5.341, -1.888], [0.0, 2.67, -1.888], [-3.777, 1.78, -1.888], [-5.036, 6.231, -1.888], [-3.777, 5.341, -1.888], [-5.036, 2.67, -1.888], [-1.259, 1.78, -1.888], [-2.518, 6.231, -1.888], [-1.259, 5.341, -1.888], [-2.518, 2.67, -1.888], [-5.036, 3.561, -0.629], [-6.294, 0.89, -0.629], [-5.036, 0.0, -0.629], [-6.294, 4.451, -0.629], [-2.518, 3.561, -0.629], [-3.777, 0.89, -0.629], [-2.518, 0.0, -0.629], [-3.777, 4.451, -0.629], [0.0, 3.561, -0.629], [-1.259, 0.89, -0.629], [0.0, 0.0, -0.629], [-1.259, 4.451, -0.629], [-3.777, 5.341, 0.629], [-5.036, 2.67, 0.629], [-3.777, 1.78, 0.629], [-5.036, 6.231, 0.629], [-1.259, 5.341, 0.629], [-2.518, 2.67, 0.629], [-1.259, 1.78, 0.629], [-2.518, 6.231, 0.629], [-6.294, 5.341, 0.629], [-7.553, 2.67, 0.629], [-6.294, 1.78, 0.629], [-7.553, 6.231, 0.629], [-2.518, 0.0, 1.888], [-3.777, 4.451, 1.888], [-2.518, 3.561, 1.888], [-3.777, 0.89, 1.888], [0.0, 0.0, 1.888], [-1.259, 4.451, 1.888], [0.0, 3.561, 1.888], [-1.259, 0.89, 1.888], [-5.036, 0.0, 1.888], [-6.294, 4.451, 1.888], [-5.036, 3.561, 1.888], [-6.294, 0.89, 1.888], [-1.259, 1.78, 3.147], [-2.518, 6.231, 3.147], [-1.259, 5.341, 3.147], [-2.518, 2.67, 3.147], [-6.294, 1.78, 3.147], [-7.553, 6.231, 3.147], [-6.294, 5.341, 3.147], [-7.553, 2.67, 3.147], [-3.777, 1.78, 3.147], [-5.036, 6.231, 3.147], [-3.777, 5.341, 3.147], [-5.036, 2.67, 3.147], [-6.294, 0.895, 4.408], [-5.039, -0.001, 4.408], [-3.779, 0.891, 4.407], [-7.551, -0.001, 4.407], [-6.296, 4.451, 4.406], [-1.256, 0.893, 4.408], [-2.516, 0.002, 4.406], [-3.776, 4.452, 4.406], [-5.036, 3.56, 4.407], [-0.003, 3.559, 4.408], [-1.261, 4.454, 4.41], [-2.518, 3.557, 4.408], [-6.294, 1.781, 5.67], [-7.553, 6.235, 5.67], [-6.296, 5.34, 5.667], [-3.777, 5.342, 5.665], [-5.037, 2.675, 5.669], [-5.037, 6.232, 5.669], [-2.517, 6.234, 5.667], [-3.779, 1.781, 5.667], [-1.258, 5.343, 5.67], [-0.0, 2.672, 5.67], [-1.259, 1.781, 5.668], [-2.518, 2.672, 5.671], [-5.036, 3.563, 6.929], [-5.037, 0.001, 6.928], [-6.296, 4.453, 6.926], [-3.775, 4.454, 6.924], [-0.0, 0.0, 6.931], [-2.517, 3.56, 6.93], [-3.778, 0.893, 6.927], [-7.553, 3.56, 6.93], [-2.521, 7.122, 6.927], [-1.258, 4.453, 6.928], [-6.295, 0.892, 6.928], [-1.261, 0.891, 6.927], [-5.037, 6.229, 8.189], [-5.036, 2.666, 8.188], [-6.295, 5.344, 8.188], [-2.515, 2.664, 8.189], [-7.553, 2.667, 8.19], [-3.778, 5.345, 8.186], [-0.001, 6.227, 8.19], [-3.776, 1.784, 8.189], [-6.295, 1.783, 8.19], [-2.519, 6.229, 8.188], [-1.26, 5.345, 8.191], [-1.257, 1.781, 8.19], [-5.035, 0.018, 9.419], [-6.297, 4.432, 9.42], [-3.778, 4.433, 9.416], [-6.293, 0.871, 9.42], [-3.776, 0.872, 9.419], [-5.037, 3.58, 9.418], [-2.519, 3.583, 9.414], [0.001, 0.02, 9.417], [-0.004, 3.58, 9.422], [-1.257, 0.874, 9.422], [-1.261, 4.434, 9.423], [-2.516, 0.02, 9.419], [-5.033, 6.548, 10.337], [-3.778, 1.466, 10.336], [-6.294, 5.025, 10.338], [-3.776, 5.022, 10.337], [-6.294, 1.467, 10.337], [-2.521, 2.995, 10.336], [-5.034, 2.994, 10.339], [-0.008, 2.991, 10.342], [-7.553, 6.549, 10.335], [-1.256, 1.464, 10.341], [-2.512, 6.55, 10.337], [-1.262, 5.024, 10.342], [-2.464, 2.637, 13.273], [-3.978, 5.49, 13.276], [-0.949, 6.911, 13.281], [-5.485, 1.213, 13.274], [-6.999, 4.068, 13.275], [-1.708, 4.777, 14.477], [-4.73, 3.348, 14.474], [-3.218, 0.502, 14.482], [-0.198, 1.929, 14.478], [-6.238, 6.2, 14.48], [-2.464, 2.64, 15.752], [-3.973, 5.486, 15.754], [-0.952, 6.913, 15.756], [-5.483, 1.215, 15.754], [-6.996, 4.065, 15.757], [-3.222, 0.504, 17.048], [-1.71, 4.776, 17.046], [-0.193, 1.923, 17.044], [-6.238, 6.2, 17.05], [-4.734, 3.358, 17.046], [-5.479, 1.213, 18.325], [-3.968, 5.489, 18.323], [-2.463, 2.64, 18.325], [-0.952, 6.908, 18.337], [-7.0, 4.068, 18.327], [-3.2, 0.502, 19.622], [-1.711, 4.788, 19.621], [-0.196, 1.921, 19.592], [-6.238, 6.201, 19.636], [-4.733, 3.347, 19.615], [-5.496, 1.196, 20.932], [-4.006, 5.496, 20.941], [-2.448, 2.668, 20.918], [-0.938, 6.891, 20.986], [-6.999, 4.084, 20.949]]}}], "notes_on_the_results": {"notes": ["at hole barriers under 0.59 eV the Fermi level is inside r²SCAN's own valence band, whose holes may hold the barrier up", "the search could add or remove atoms at the chemical potentials given, as if from a reservoir, and the interface energy includes what that gained; had the two crystals been their only source, with pure elements left over, the same cells would give 1.42 J/m², or less if those elements reacted in turn"]}, "run_times": ["structure search with the learned potential PET-MAD, 4 runs (240 to 276 atoms): 1,856 to 2,696 s each on 16 vCPUs (AMD EPYC).", "r²SCAN relaxation in our DFT code, 4 runs (240 to 276 atoms): 388 to 699 s each on 16 vCPUs (AMD EPYC, Intel Xeon).", "r²SCAN single point in our DFT code, 4 runs (240 to 276 atoms): 623 to 1,274 s each on 16 vCPUs (AMD EPYC, Intel Xeon)."]}